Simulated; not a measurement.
{"formula": "Cs2NaMnF6", "space_group": "C2/m", "property": "refractive index and optical absorption", "method": {"name": "r²SCAN+U by independent particles, moved to HSE06's gap, without excitons, local fields, phonons or spin–orbit coupling", "program": "dft", "known_error": "We have no test on magnets, and in our tests on 54 other crystals with direct gaps over 1.2 eV, it missed the refractive index measured below the gap by 3% on average."}, "notes": ["The onsets share the error of HSE06's gap. In our tests on 44 magnetic insulators of 3d metals, HSE06 missed the measured gap, mostly an edge of absorption, by 0.7 eV on average, and was usually too wide.", "Coordinates of k are in the reciprocal axes of the conventional cell.", "The remaining notes are on the crystal's structure and ground state.", "In our tests on five chlorides and bromides, the gap in r²SCAN with a U was up to 1.5 eV too narrow. We have tested no fluoride, whose gap may be several eV too narrow.", "r²SCAN+U can choose the wrong magnetic order, or give one to a crystal that really has none.", "With a U, an order of the d orbitals can distort a crystal far more than it really does."], "caution": "Some of these results are doubtful; see the notes after them.", "values": {"refractive_index_at_long_wavelengths": 1.51, "electronic_permittivity": 2.29, "refractive_index_at_589_nm": 1.52, "refractive_index_at_589_nm_by_polarisation": {"at 4° from a": 1.5, "nearly perpendicular to the ab plane": 1.52, "along b": 1.54}, "birefringence_at_long_wavelengths": 0.032, "birefringence_at_589_nm": 0.035, "abbe_number": 69, "onset_of_direct_absorption_at_1_per_μm_eV": 5.45, "onset_above_band_gap_eV": 1.97, "onset_of_direct_absorption_at_10_per_μm_eV": 6.88, "direct_absorption_at_589_nm_per_μm": 0, "efficiency_of_an_ideal_solar_cell_0.5_μm_thick_by_direct_absorption_percent": 0.2}, "structure": {"cell": {"a": 11.012, "b": 6.161, "c": 10.757, "beta": 109.4}, "sites": [["Cs", "4i", 0.1358, 0, 0.383], ["Cs", "4i", 0.2778, 0, 0.8484], ["Na", "4i", 0.4114, 0, 0.2107], ["Mn", "2a", 0, 0, 0], ["Mn", "2d", 0, 0.5, 0.5], ["F", "4i", 0.1986, 0, 0.112], ["F", "4i", 0.3894, 0, 0.6253], ["F", "8j", 0.032, 0.2166, 0.8921], ["F", "8j", 0.1021, 0.2878, 0.6116]], "relaxed_in": "r²SCAN+U (U = 1.7 eV on Mn)", "starting_structure": "a calculated one from the Materials Project"}, "ground_state": {"method": "r²SCAN+U", "program": "dft", "energy_above_hull_meV_per_atom": 0, "magnetic_order": "ferromagnetic", "kind_of_order_is_decided_in_this_method": false}, "notes_on_the_results": {"notes": ["Every transition is moved up by 1.84 eV, which makes the least direct gap 3.49 eV, as in HSE06. That is also its band gap, to within 0.02 eV.", "The transition across r²SCAN+U's least direct gap, at the zone-boundary point k = (0.5, 0.5, −0.5), is forbidden or nearly so: its Kane energy 2|p|²/m is under 0.01 eV. No transition at that point up to 3.0 eV higher has a mean Kane energy of 1 eV.", "Direct absorption that is under 1 per μm, but can still matter in a thick piece, begins at the least direct gap of 3.49 eV.", "Some polarisation reaches 1 per μm at 3.69 eV, and each has done so by 5.45 eV. But they don't all reach it at once until 5.97 eV.", "Up to 10 eV, the mean ε₂, smoothed, has peaks of 0.12 at 6.1 eV, 0.57 at 7.0 eV, 2.7 at 8.1 eV and 1.4 at 9.5 eV.", "The shift exceeds the gap that it corrects, so the strength of the absorption near the edge is uncertain. Where that absorption is strong, the index is uncertain too, even at long wavelengths. In a magnet one shift for all transitions is crude, and those within an ion's own shell, which colour many such crystals, are missing.", "The remaining notes are on the crystal's structure and ground state.", "The crystal's relaxation began in space group R-3m with 20 atoms in the primitive cell, and didn't keep that symmetry.", "The magnetic order is undecided, since the lowest states are too close to rank with confidence."]}, "run_times": {"this_property": ["HSE06 single point with band energies (20 atoms, 24 k-points, bands at 5 k-points, spin-polarised): 60 s on 16 vCPUs (AMD EPYC).", "r²SCAN+U single point with independent-particle optics, 2 runs (20 atoms, 108 k-points, spin-polarised): 44 s (1 k-point for the optics, 41 empty bands) and 15 min (80 empty bands) on 16 vCPUs (AMD EPYC).", "Together these used 4.4 vCPU-hours."]}}